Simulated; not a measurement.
{"formula": "Cu2BeSiSe4", "space_group": "I-42m", "property": "lattice thermal conductivity", "of": {"temperature_K": 600}, "method": {"name": "the phonons' Boltzmann equation with three-phonon, four-phonon and isotope scattering, and wave-like tunnelling between branches, on forces from r²SCAN", "program": "The DFT code, phono3py 4.13 and FourPhonon 1.3, with our own scripts for the force constants", "known_error": "In our test of r²SCAN near 300 K on 44 crystals that are bonded in three dimensions, it lay typically 13% above single crystals' measured values and 50% above polycrystals', and one in ten was off by a factor of 2."}, "notes": ["The crystal is taken as perfectly ordered, and any mixing of its elements on one kind of site, as in a solid solution, would usually lower the conductivity, and greatly if their masses differ widely.", "The conductivity is a mean over directions, for the perfect lattice as it is at 0 K, whether or not that survives to this temperature.", "The force constants were fitted to the forces in 140 randomly displaced supercells, with Born charges found by perturbation theory with r²SCAN.", "The strongest bonds set the cubic forces' share, which says little of a loosely held atom.", "The carriers' medians are weighted by the heat that each mode carries, and that of the free path needn't be the product of the other two. These medians follow whichever modes still carry the heat, so more scattering can raise them.", "Branches are counted from the lowest at each wavevector.", "The phonons' mesh has 1,210 wavevectors, and a listed mode's share of the heat is that of all its equivalent wavevectors together. The modes nearest Γ also stand for the longer waves that the mesh misses, so their shares, and those of the lowest frequencies, depend on the mesh. The four-phonon rates are sampled at random, so the lifetime and share of a mode that is scattered mostly that way can be far off.", "Tunnelling between branches is in the conductivity, and is left out of the shares of the heat and of the medians.", "The grains' walls are taken to scatter every phonon. The values by axis within one grain have the bulk crystal's tunnelling.", "Wavevectors q are in the reciprocal axes of the conventional cell.", "The remaining notes are on the crystal's structure and ground state.", "Another structure of this formula, one from our own calculations in space group I-4, lies 34 meV per atom below the crystal.", "r²SCAN puts Cu's and Ag's filled d levels too high, so such a compound's gap is typically 0.6 to 1.1 eV too narrow, and can close."], "values": {"conductivity_W_per_m_K": 3.6, "conductivity_by_axis_W_per_m_K": {"a": 3.9, "b": 3.9, "c": 3.0}, "isotopically_pure_conductivity_W_per_m_K": 3.6, "conductivity_in_100_nm_grains_W_per_m_K": 2.3, "conductivity_by_axis_within_one_100_nm_grain_W_per_m_K": {"a": 2.5, "b": 2.5, "c": 1.8}, "frequency_below_which_heat_is_carried_in_100_nm_grains_cm-1": {"50%": 55, "90%": 117}, "percent_of_heat_by_the_lowest_three_branches_in_100_nm_grains": 71, "lattice_thermal_diffusivity_mm2_per_s": 1.8, "isochoric_heat_capacity_MJ_per_m3_K": 2.04, "heat_carriers": {"median_free_path_nm": 48, "median_speed_km_per_s": 2.5, "median_lifetime_ps": 17, "percent_of_heat_capacity_that_carries_half_the_heat": 0.55}, "frequency_below_which_heat_is_carried_cm-1": {"50%": 41, "90%": 104}, "percent_of_heat_by_frequency_cm-1": {"0 to 20": 19, "20 to 40": 30, "40 to 60": 24, "60 to 80": 11, "80 to 100": 6, "100 to 120": 5, "120 to 140": 1, "over 140": 4}, "percent_of_heat_by_branch": {"1": 34, "2": 26, "3": 22, "4": 3, "5": 2, "6": 1, "7 to 24": 12}, "modes_that_carry_the_most_heat": [{"branch": 1, "at": "q = (1/11, 0, 0)", "equivalent_wavevectors": 4, "frequency_cm-1": 17, "speed_km_per_s": 2.9, "lifetime_ps": 150, "percent_of_heat": 5.7}, {"branch": 3, "at": "q = (1/11, 0, 0)", "equivalent_wavevectors": 4, "frequency_cm-1": 26, "speed_km_per_s": 4.5, "lifetime_ps": 55, "percent_of_heat": 5.1}, {"branch": 1, "at": "q = (1/11, 0, 1/5)", "equivalent_wavevectors": 8, "frequency_cm-1": 18, "speed_km_per_s": 2.1, "lifetime_ps": 100, "percent_of_heat": 3.8}, {"branch": 3, "at": "q = (1/11, 0, 1/5)", "equivalent_wavevectors": 8, "frequency_cm-1": 41, "speed_km_per_s": 4.7, "lifetime_ps": 20, "percent_of_heat": 3.6}, {"branch": 2, "at": "q = (1/11, 0, 0)", "equivalent_wavevectors": 4, "frequency_cm-1": 17, "speed_km_per_s": 2.9, "lifetime_ps": 73, "percent_of_heat": 2.9}, {"branch": 1, "at": "q = (1/11, 1/11, 0)", "equivalent_wavevectors": 4, "frequency_cm-1": 17, "speed_km_per_s": 2.0, "lifetime_ps": 160, "percent_of_heat": 2.6}, {"branch": 2, "at": "q = (1/11, 0, 1/5)", "equivalent_wavevectors": 8, "frequency_cm-1": 25, "speed_km_per_s": 2.9, "lifetime_ps": 35, "percent_of_heat": 2.4}, {"branch": 3, "at": "q = (0, 0, 1/5)", "equivalent_wavevectors": 2, "frequency_cm-1": 29, "speed_km_per_s": 4.7, "lifetime_ps": 41, "percent_of_heat": 2.2}], "heat_capacity_weighted_anharmonic_linewidth_percent_of_frequency": 3.7, "that_linewidth_without_four_phonon_scattering_percent": 2.3, "cubic_forces_at_classical_thermal_displacements_percent_of_harmonic": 27, "four_phonon_percent_of_heat_carrying_phonons_scattering": 22, "tunnelling_percent_of_conductivity": 5}, "structure": {"cell": {"a": 5.312, "c": 11.176}, "sites": [["Cu", "4d", 0, 0.5, 0.25], ["Be", "2a", 0, 0, 0], ["Si", "2b", 0, 0, 0.5], ["Se", "8i", 0.247, 0.247, 0.1187]], "relaxed_in": "r²SCAN", "starting_structure": "a calculated one, made by putting other elements into a structure from the Materials Project or the Crystallography Open Database and relaxing it with the learned potential PET-OMat"}, "ground_state": {"method": "r²SCAN", "program": "dft", "energy_above_hull_meV_per_atom": 37, "magnetic_order": "none"}, "notes_on_the_results": {"notes": ["The conductivity would be 29% higher without four-phonon scattering, and 1% lower in the relaxation-time approximation.", "Our own correction for the longest sound waves, which phono3py's mesh samples poorly, gives 15% of the conductivity.", "Tunnelling isn't calculated again for the mean values without four-phonon scattering, with one isotope of each element and in grains, but is held at 0.18 W/(m K).", "By the fitted force constants, the lowest optical mode at Γ is 85 cm⁻¹, with 70% of its kinetic energy on Cu and 30% on Se; and the lowest mode of the waves that double the cell, at q = (1/2, 1/2, 0), is 53 cm⁻¹, moving the atoms mostly perpendicular to c, with 57% of its kinetic energy on Cu and 43% on Se.", "A separate calculation of its harmonic spectrum, by frozen waves, found no imaginary mode at its own wavevectors."]}, "run_times": {"this_property": ["Drawing of randomly displaced supercells: 2 s on 4 vCPUs (AMD EPYC).", "r²SCAN single point, 70 runs: from 11 s to 45 s (both of those: 40 atoms, 12 k-points) on 16 vCPUs (AMD EPYC), summing to 19 min.", "r²SCAN single point, 74 runs: from 16 s (24 atoms, 12 k-points) to 66 s (32 atoms, 12 k-points) on 4 vCPUs (AMD EPYC), summing to 41 min.", "r²SCAN DFPT permittivity and Born charges with their ground state (8 atoms, 147 k-points, 9×9×9 k-mesh for the density and further k-points of its own for the field's response): 42 s on 16 vCPUs (AMD EPYC).", "phono3py and FourPhonon, phonon Boltzmann transport with three-phonon scattering and randomly sampled four-phonon processes, after a fit of force constants to given forces (8 atoms, 1,210 three-phonon q-points): 2.5 min on 16 vCPUs (AMD EPYC).", "Together these used 8.6 vCPU-hours."]}}